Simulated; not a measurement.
{"material": "amorphous SiO₂/largely crystalline HfO₂ with an oxide layer of 75% Lu and 25% Zr", "family": "dipole layers between amorphous silica and largely crystalline hafnia", "design": {"dopant": "Lu", "codopant": "Zr", "share": 25}, "added_cations_1e14_per_cm2": {"Lu": 5.44, "Zr": 1.81}, "method": "Learned potentials made this structure. NEP89 quenched the two films, and PET-MAD relaxed them, and then, with every mass set to 25 u, melted the middle of the stack at 5000 K, held it at 3200 K for 4.5 ps, cooled it to 1400 K in 9 ps and then to 100 K, and relaxed it. r²SCAN at 500 eV (PAW, Γ point, dipole correction) then relaxed it for up to 12 steps, towards 0.12 eV/Å. Atoms tagged 0 stayed where the potentials put them, and those tagged 2 moved as one body. The undoped stacks' and crystalline oxides' values were calculated beforehand in the DFT code, with the same PAW files. A threshold shift is the vacuum step of a blank, which is the same stack with a layer of HfO₂, less this stack's.", "check_against_measurements": "This method missed its check: for six elements, differences between mean shifts were 0.32 V off, where 0.25 was allowed and predicting no change gives 0.44. That supports a large change's direction, and not its size. The other quantities are unchecked. No measured shift was compared for Lu. No measured shift was compared for Zr.", "limits": "There is no silicon channel, gate metal or fixed charge, and the layer was put at the interface by hand. The potentials have no explicit long-range electrostatics. PET-MAD's energies favour large dipoles more than r²SCAN's do, so it probably exaggerates differences between layers. The slab's free faces can set its gap. The melt's height is fixed by an assumed volume for each oxide, which the added thickness mostly repeats.", "note": "This is one small glass. Its step scatters from glass to glass by 0.6 to 1.2 V, depending on the layer, so only the mean of many is a prediction. A state's shares are as the DFT code divides it among the atoms, and another division would give other shares.", "zero_of_the_shifts": "The blank only adds HfO₂ to HfO₂, which should shift nothing, yet its vacuum step lies 0.26 ± 0.05 V from that of the stack with no layer, for an unknown cause. So the zero of these shifts is unsure by about that much, and those from the blank were mostly more negative than the measured ones. This layer's mean shift is negative from the blank and positive from the stack with no layer, so the calculation doesn't show which way it moves a threshold.", "threshold_shift_of_all_cells_V": {"mean": -0.255, "standard_error": 0.071, "cells": 127, "mean_from_the_stack_with_no_layer": 0.009}, "r2SCAN": {"vacuum_step_hafnia_less_silica_eV": -0.657, "slab_gap_eV": 4.271, "highest_filled_state_shares": {"Si": 0.0, "O": 0.93, "Hf": 0.04, "Zr": 0.01, "Lu": 0.02}, "lowest_empty_state_shares": {"Si": 0.0, "O": 0.43, "Hf": 0.54, "Zr": 0.02, "Lu": 0.01}, "threshold_shift_V": -1.318, "largest_force_left_eV_per_angstrom": 0.066, "dopants": {"Lu": {"effective_coordination_number": 5.21, "oxygen_bond_angstrom": 2.198, "share_of_its_oxygens_on_Si": 0.48, "share_of_its_oxygens_on_Hf": 0.44}, "Zr": {"effective_coordination_number": 5.97, "oxygen_bond_angstrom": 2.13, "share_of_its_oxygens_on_Si": 0.31, "share_of_its_oxygens_on_Hf": 0.62}}, "Si_O_Si_bridges": 43, "oxygens_on_one_Si": 10, "O_O_bonds": 0}, "structure_from_the_learned_potentials": {"cell_angstrom": [10.5, 10.5, 29.0], "elements": "Si Si O O O Si O Si Si O O Si O O Si O O O O O O Si O O Si Si Si Si O O O Si O O O O Si O Si O O O O O Si O O O Si O O Si O Si O O Si O O O Si O Si O O O O O Si O Si O O O O Hf O Hf O Hf O O Hf O Hf Hf O O Hf O O O Hf O Hf O Hf O O O Hf O Hf O Hf Hf O Hf O O O O O O O O O O O O Hf O O O O Hf Hf O O Hf O O O Hf Hf Hf O Hf O O Hf O O O Zr O Lu Lu O O Lu O O Lu O O Lu O O Lu Zr O O O O", "tags": "011011000100011110110110101111011001110111111100100100111010000011000100212111112222122221121212211111221112212111212121221212121222212221112211111111111111111111111", "positions_angstrom": [[5.265, 9.789, 6.188], [7.474, 5.814, 9.263], [3.729, 7.081, 14.76], [4.364, 3.748, 6.593], [8.552, 5.267, 10.355], [9.619, 9.291, 10.902], [2.082, 4.79, 7.244], [4.171, 7.804, 8.202], [0.012, 1.104, 6.915], [2.877, 9.812, 12.458], [4.382, 6.175, 7.921], [0.307, 8.926, 5.924], [2.952, 1.602, 7.398], [9.896, 2.406, 13.716], [8.512, 1.604, 10.737], [2.487, 4.348, 16.211], [6.668, 9.969, 13.826], [5.263, 8.869, 7.566], [2.813, 5.508, 12.607], [9.553, 2.862, 10.917], [6.665, 4.502, 8.714], [1.394, 9.186, 12.888], [1.814, 2.942, 9.149], [0.81, 10.486, 6.027], [0.969, 2.068, 13.514], [8.231, 9.89, 6.161], [1.208, 4.977, 12.801], [5.395, 7.794, 10.876], [5.332, 3.797, 16.496], [1.295, 1.211, 12.161], [0.596, 0.721, 8.413], [7.228, 9.828, 12.346], [1.634, 1.625, 14.925], [3.448, 6.298, 5.552], [4.139, 8.991, 5.262], [7.537, 2.151, 9.6], [2.745, 0.671, 11.595], [6.126, 9.182, 11.314], [2.056, 1.378, 8.731], [9.338, 0.284, 10.343], [9.357, 8.22, 9.735], [0.637, 9.816, 14.138], [6.471, 6.813, 10.122], [7.39, 2.034, 14.738], [9.89, 4.365, 10.317], [4.009, 1.572, 11.972], [1.498, 8.148, 5.133], [10.365, 4.466, 8.72], [8.899, 2.538, 15.031], [6.758, 9.815, 5.502], [2.825, 8.132, 7.343], [6.273, 3.168, 9.547], [8.307, 6.558, 8.013], [2.994, 7.885, 5.736], [4.199, 8.048, 9.792], [2.682, 0.561, 9.97], [3.346, 6.965, 13.193], [8.932, 0.849, 6.552], [7.489, 0.971, 11.924], [9.318, 9.075, 5.234], [3.603, 5.219, 6.813], [0.397, 2.699, 6.805], [4.455, 2.186, 7.2], [5.073, 0.924, 6.363], [5.684, 3.576, 10.974], [0.484, 5.507, 14.072], [5.297, 2.321, 8.599], [10.45, 8.149, 7.342], [1.056, 3.74, 7.913], [8.597, 9.017, 12.134], [9.045, 8.014, 8.172], [8.076, 9.159, 7.594], [2.159, 5.651, 23.808], [3.967, 9.628, 18.266], [9.155, 5.651, 23.804], [9.191, 8.026, 17.774], [7.258, 6.944, 17.974], [3.933, 5.968, 19.812], [4.001, 7.133, 17.75], [7.28, 0.654, 19.643], [9.148, 2.842, 23.864], [2.154, 0.401, 23.814], [0.406, 1.693, 23.442], [0.41, 0.439, 21.858], [7.508, 5.368, 16.46], [9.161, 9.53, 22.344], [9.16, 0.402, 23.815], [0.405, 3.166, 22.055], [3.907, 6.941, 23.44], [7.337, 4.394, 18.219], [5.647, 7.041, 19.954], [5.656, 8.091, 23.867], [7.486, 5.766, 19.756], [5.652, 0.401, 23.8], [2.122, 8.499, 18.404], [7.415, 0.434, 21.857], [2.158, 4.279, 22.336], [9.166, 4.643, 20.273], [2.13, 4.526, 20.209], [2.112, 9.271, 16.457], [5.647, 3.187, 18.451], [5.649, 9.797, 20.163], [9.152, 4.276, 22.338], [7.393, 5.687, 21.858], [0.367, 5.78, 19.677], [3.907, 0.651, 19.689], [3.855, 2.023, 17.978], [5.65, 4.281, 22.34], [2.159, 2.843, 23.864], [9.23, 7.088, 19.648], [2.157, 8.093, 23.866], [0.263, 9.527, 18.371], [2.224, 1.89, 20.03], [5.701, 4.507, 20.19], [7.411, 8.412, 22.055], [7.7, 9.44, 18.614], [5.652, 5.649, 23.818], [6.864, 1.518, 17.842], [3.895, 0.432, 21.852], [0.503, 4.392, 18.179], [5.658, 9.522, 22.337], [5.649, 2.841, 23.864], [2.203, 7.047, 19.853], [3.908, 8.408, 22.047], [5.558, 1.827, 20.012], [3.902, 1.692, 23.434], [2.167, 3.277, 18.516], [3.904, 3.155, 22.039], [9.191, 1.037, 19.889], [7.406, 6.94, 23.442], [0.41, 8.412, 22.045], [0.411, 5.688, 21.853], [7.399, 3.161, 22.045], [0.589, 0.677, 19.583], [0.41, 6.945, 23.436], [2.158, 9.529, 22.338], [3.911, 5.684, 21.856], [5.798, 8.488, 18.503], [4.592, 3.28, 13.971], [1.752, 3.433, 13.013], [7.402, 1.695, 23.436], [9.162, 8.091, 23.867], [3.9, 4.582, 18.373], [8.934, 4.048, 15.63], [0.479, 0.02, 16.134], [9.231, 9.405, 16.255], [3.605, 2.441, 15.709], [4.137, 9.177, 15.73], [4.573, 0.647, 15.102], [9.104, 6.555, 16.342], [0.36, 5.32, 16.174], [0.662, 7.022, 17.791], [0.489, 5.013, 11.339], [5.721, 1.499, 13.532], [4.637, 7.226, 12.216], [9.41, 1.424, 16.078], [3.957, 3.689, 12.112], [0.586, 9.127, 11.48], [1.91, 7.678, 13.094], [7.445, 0.165, 16.147], [4.215, 5.56, 16.358], [5.979, 6.118, 15.587], [2.165, 9.796, 20.111], [1.099, 1.512, 17.775], [6.017, 9.098, 16.584]]}, "structure_after_r2SCAN": {"cell_angstrom": [10.5, 10.5, 29.0], "elements": "Si Si O O O Si O Si Si O O Si O O Si O O O O O O Si O O Si Si Si Si O O O Si O O O O Si O Si O O O O O Si O O O Si O O Si O Si O O Si O O O Si O Si O O O O O Si O Si O O O O Hf O Hf O Hf O O Hf O Hf Hf O O Hf O O O Hf O Hf O Hf O O O Hf O Hf O Hf Hf O Hf O O O O O O O O O O O O Hf O O O O Hf Hf O O Hf O O O Hf Hf Hf O Hf O O Hf O O O Zr O Lu Lu O O Lu O O Lu O O Lu O O Lu Zr O O O O", "tags": "011011000100011110110110101111011001110111111100100100111010000011000100212111112222122221121212211111221112212111212121221212121222212221112211111111111111111111111", "positions_angstrom": [[5.265, 9.789, 6.188], [7.495, 5.802, 9.25], [3.925, 6.956, 14.645], [4.364, 3.748, 6.593], [8.562, 5.273, 10.357], [9.761, 9.269, 10.855], [2.082, 4.79, 7.244], [4.171, 7.804, 8.202], [0.012, 1.104, 6.915], [3.062, 9.778, 12.294], [4.382, 6.175, 7.921], [0.307, 8.926, 5.924], [2.952, 1.602, 7.398], [10.147, 2.441, 13.517], [8.613, 1.57, 10.593], [2.795, 4.333, 16.019], [6.85, 9.995, 13.723], [5.263, 8.869, 7.566], [2.947, 5.553, 12.352], [9.574, 2.864, 10.846], [6.665, 4.502, 8.714], [1.577, 9.184, 12.764], [1.816, 2.939, 9.149], [0.81, 10.486, 6.027], [1.205, 2.068, 13.334], [8.231, 9.89, 6.161], [1.383, 4.958, 12.625], [5.472, 7.828, 10.816], [5.631, 3.725, 16.267], [1.476, 1.188, 11.99], [0.596, 0.721, 8.413], [7.364, 9.815, 12.238], [1.905, 1.653, 14.727], [3.448, 6.298, 5.552], [4.139, 8.991, 5.262], [7.676, 2.071, 9.385], [2.935, 0.654, 11.466], [6.254, 9.192, 11.207], [2.056, 1.378, 8.731], [9.49, 0.262, 10.291], [9.397, 8.198, 9.719], [0.823, 9.888, 13.966], [6.49, 6.812, 10.06], [7.676, 2.072, 14.531], [9.901, 4.375, 10.296], [4.173, 1.581, 11.834], [1.498, 8.148, 5.133], [10.365, 4.466, 8.72], [9.187, 2.547, 14.851], [6.758, 9.815, 5.502], [2.825, 8.132, 7.343], [6.406, 3.09, 9.474], [8.307, 6.558, 8.013], [2.994, 7.885, 5.736], [4.224, 8.064, 9.787], [2.81, 0.515, 9.851], [3.488, 6.935, 13.1], [8.932, 0.849, 6.552], [7.588, 0.943, 11.761], [9.318, 9.075, 5.234], [3.603, 5.219, 6.813], [0.397, 2.699, 6.805], [4.455, 2.186, 7.2], [5.073, 0.924, 6.363], [5.979, 3.406, 10.982], [0.737, 5.484, 13.929], [5.297, 2.321, 8.599], [10.45, 8.149, 7.342], [1.056, 3.74, 7.913], [8.744, 9.021, 12.09], [9.045, 8.014, 8.172], [8.076, 9.159, 7.594], [2.531, 5.574, 23.572], [4.329, 9.595, 17.999], [9.527, 5.574, 23.569], [9.543, 8.0, 17.568], [7.62, 6.911, 17.755], [4.302, 5.923, 19.589], [4.354, 7.083, 17.567], [7.642, 0.604, 19.418], [9.52, 2.764, 23.628], [2.526, 0.323, 23.578], [0.778, 1.615, 23.206], [0.782, 0.362, 21.623], [7.856, 5.397, 16.23], [9.533, 9.453, 22.109], [9.532, 0.325, 23.58], [0.777, 3.088, 21.82], [4.279, 6.864, 23.204], [7.671, 4.367, 17.956], [6.02, 6.987, 19.737], [6.028, 8.014, 23.632], [7.85, 5.7, 19.524], [6.024, 0.323, 23.565], [2.483, 8.444, 18.179], [7.787, 0.356, 21.622], [2.53, 4.201, 22.101], [9.526, 4.576, 20.036], [2.498, 4.475, 19.99], [2.427, 9.261, 16.233], [6.011, 3.136, 18.205], [5.995, 9.748, 19.928], [9.524, 4.199, 22.103], [7.765, 5.61, 21.622], [0.726, 5.734, 19.468], [4.27, 0.6, 19.454], [4.184, 1.974, 17.763], [6.022, 4.203, 22.105], [2.531, 2.766, 23.629], [9.591, 7.028, 19.432], [2.529, 8.016, 23.63], [0.614, 9.476, 18.174], [2.578, 1.834, 19.828], [6.075, 4.443, 19.954], [7.783, 8.334, 21.82], [8.062, 9.378, 18.438], [6.024, 5.572, 23.583], [7.206, 1.459, 17.612], [4.267, 0.354, 21.617], [0.851, 4.335, 17.991], [6.03, 9.445, 22.101], [6.021, 2.764, 23.629], [2.566, 7.001, 19.639], [4.28, 8.33, 21.812], [5.914, 1.779, 19.779], [4.274, 1.614, 23.198], [2.518, 3.234, 18.334], [4.276, 3.078, 21.804], [9.55, 0.996, 19.662], [7.778, 6.863, 23.206], [0.782, 8.334, 21.81], [0.783, 5.611, 21.617], [7.771, 3.084, 21.81], [0.946, 0.619, 19.38], [0.782, 6.867, 23.2], [2.53, 9.452, 22.103], [4.283, 5.607, 21.621], [6.163, 8.435, 18.288], [4.795, 3.337, 13.793], [1.97, 3.428, 12.774], [7.774, 1.617, 23.2], [9.534, 8.014, 23.632], [4.255, 4.528, 18.161], [9.269, 4.043, 15.463], [0.787, 0.018, 15.98], [9.554, 9.396, 16.083], [3.862, 2.428, 15.542], [4.479, 9.201, 15.549], [4.841, 0.673, 14.908], [9.456, 6.568, 16.109], [0.71, 5.302, 16.026], [1.023, 6.974, 17.582], [0.548, 5.025, 11.239], [5.983, 1.594, 13.34], [4.797, 7.253, 12.177], [9.706, 1.41, 15.86], [4.144, 3.712, 11.952], [0.746, 9.051, 11.37], [2.087, 7.704, 13.096], [7.76, 0.136, 15.897], [4.545, 5.51, 16.161], [6.294, 6.086, 15.366], [2.545, 9.737, 19.872], [1.434, 1.468, 17.571], [6.373, 9.054, 16.369]]}, "run_times": ["melt and quench of 2 cells with the learned potential PET-MAD, 64 runs (165 atoms): 2,137 to 4,841 s each on 4 vCPUs (AMD EPYC, Intel Xeon).", "r²SCAN relaxation, 127 runs (165 atoms): 140 to 736 s each on 16 vCPUs (AMD EPYC, Intel Xeon).", "HSE06 single point, 4 runs (165 atoms): 404 to 910 s each on 16 vCPUs (AMD EPYC, Intel Xeon)."]}